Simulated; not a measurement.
{"formula": "MnCu6Ge2", "space_group": "C2/m", "property": "magnetic ground state among collinear orders", "method": {"name": "r²SCAN", "program": "dft", "known_error": "On metals of V to Ni other than oxides and halides in our tests, it told rightly whether a magnet has a net moment or is an antiferromagnet in 82 of 96, made strong magnets' net moments 14% too large on average, and gave moments to 13 of 22 that have no magnetic order. Its competing phases and elements may have used any of our builds. Put on one zero, their energies agreed within 0.13 meV per atom in nine of ten, but about one magnetic run in fifty ended in another state."}, "notes": ["The moments are spins alone, and a site's is that within a sphere whose radius is about 0.4 of its atom's shortest bond.", "Plain r²SCAN's moments in the antiferromagnetic metals that we tested were about right where the measured ones are large, but 1 to 2 μB too high where those are about 2 μB or less. Plain r²SCAN also gives moments, small or large, to many metals that have no magnetic order."], "caution": "Some of these results are doubtful; see the notes after them.", "values": {"magnetic_order": "antiferromagnetic", "kind_of_order_is_decided_in_this_method": true, "net_moment_μB_per_formula_unit": 0.0, "site_moments_μB": {"Mn": [3.7, -3.7], "Ge": [0.05, -0.05]}, "list_of_orders": [{"order": "the ground state's order (spins opposed in none of the Mn–Mn pairs at 3.90 Å, all at 5.34 Å and half at 6.57 Å)", "energy_meV_per_magnetic_atom": -49}, {"order": "spins opposed in all of the Mn–Mn pairs at 3.90 Å, none at 5.34 Å and half at 6.57 Å", "energy_meV_per_magnetic_atom": -26}, {"order": "spins opposed in all of the Mn–Mn pairs at 3.90 Å, all at 5.34 Å and all at 6.57 Å", "energy_meV_per_magnetic_atom": -14.9}, {"order": "parallel spins", "energy_meV_per_magnetic_atom": 0}]}, "structure": {"cell": {"a": 5.483, "b": 11.95, "c": 3.904, "beta": 113.02}, "sites": [["Mn", "2a", 0, 0, 0], ["Cu", "4i", 0.3476, 0, 0.6705], ["Cu", "8j", 0.1609, 0.3397, 0.8299], ["Ge", "4h", 0, 0.1555, 0.5]], "relaxed_in": "r²SCAN", "starting_structure": "a calculated one from the Alexandria database"}, "ground_state": {"method": "r²SCAN", "program": "dft", "energy_above_hull_meV_per_atom": 95}, "notes_on_the_results": {"notes": ["By their coarse meshes of k-points, the list's energies can be several meV off.", "Spins are parallel out to 3.90 Å, and opposed in all of the Mn–Mn pairs at 5.34 Å and in all at 5.48 Å. The spins form alternating (110) layers, 4.6 Å apart.", "This is the lowest state found from 17 collinear starts. The list's distances and energies, per Mn, are from rougher runs with fewer k-points, on one structure close to the final one. With the two compared states relaxed and with the full k-points, this state lies 47 meV per Mn below parallel spins. The list leaves out further states, from +15.5 up.", "In its magnetic order, a distortion strains the crystal by up to 1.5% and shifts atoms by up to 0.07 Å, which is averaged out in the structure that is given."]}}